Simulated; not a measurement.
{"formula": "SmCoH6", "space_group": "R-3m", "property": "band gap", "method": {"name": "HSE06, without phonons or spin–orbit coupling", "program": "our DFT code", "known_error": "In our tests on eight compounds of Cr, Fe, Co or Ni without moments, HSE06's gap was always wider than the measured one, by 0.5 to 2.3 eV, about as much as it lay above plain r²SCAN's."}, "notes": ["If this gap lies between the filled and the empty d levels of Co, HSE06 may overstate it, since in pyrite it sets such levels over 1 eV farther apart than GW does (Zhang and Jiang, 2021, Front. Chem. 9, 747972).", "HSE06's band edges were sought on its k-mesh, at points where the ground state's bands lie at or near their edges, and where its own levels pointed to a narrower gap. So a place that symmetry doesn't fix is usually taken from those bands, and is only rough.", "Real 4f levels can lie within the gap, and absorb light below it.", "Coordinates of k are in the reciprocal axes of the conventional cell.", "The remaining notes are on the crystal's structure and ground state.", "Sm is calculated as trivalent, with its 4f electrons held in the core, so their moment and levels are left out. Its PAW file is pslibrary's, regenerated with an added f projector that was set by agreement with VASP.", "Sm's empty 4f level may really lie below the conduction band, and narrow the gap."], "structure": {"cell": {"a": 4.376, "c": 11.156}, "sites": [["Sm", "3a", 0, 0, 0], ["Co", "3b", 0, 0, 0.5], ["H", "18h", 0.1671, 0.8329, 0.2407]], "relaxed_in": "r²SCAN", "starting_structure": "a calculated one from the Alexandria database"}, "values": {"band_gap_eV": 2.6, "gap_type": "indirect", "valence_top_at": "Γ", "conduction_bottom_at": "zone-boundary point k = (0, 0.5, 1)", "least_direct_gap_eV": 3.57, "least_direct_gap_at": "near k = (0, 0.42, 0.83)"}, "ground_state": {"method": "r²SCAN", "program": "our DFT code", "energy_above_hull_meV_per_atom": 0, "band_gap_eV": 2.04, "magnetic_order_without_4f_moments": "none"}, "run_times": {"this_property": ["Our DFT code, HSE06 single point with band energies (8 atoms, 200 k-points, bands at 2 k-points): 4.1 min on 16 vCPUs (Intel Xeon)."]}}